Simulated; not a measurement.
{"formula": "ZrCoGe2", "space_group": "P4/nmm", "property": "Bader charges", "method": {"name": "r²SCAN, with Bader's analysis of the density", "program": "our DFT code", "known_error": "In our tests on over 100 crystals, our DFT code's and VASP's mean charges of an element differed by 0.01 e in the median, and by about 0.3 e at most, in perchlorates, where our DFT code's match a calculation with all the electrons."}, "notes": ["Sites are numbered by element in the order of the structure's list, and are given only where an element's atoms differ by 0.05 e or more.", "A Bader charge is not an oxidation state: in a salt it's usually smaller, and in an alloy it also counts how the atoms share the space.", "Our own script averages the atoms' charges, and gives any maximum of the density on a bond between two like atoms of a non-metal or metalloid to those atoms.", "Electrons between the atoms, as in an electride, count as an atom's unless the density has a maximum there.", "The remaining notes are on the crystal's structure and ground state.", "r²SCAN puts the magnetic metals Cr, Fe and Co too low in energy beside many of their compounds, so one that has been made can seem unstable, most of all where that element is among its competing phases.", "r²SCAN can give a metal moments that are too large, or that the real one lacks, and can choose the wrong order."], "structure": {"origin_choice": 2, "cell": {"a": 3.796, "c": 8.966}, "sites": [["Zr", "2c", 0.25, 0.25, 0.2539], ["Co", "2a", 0.75, 0.25, 0], ["Ge", "2b", 0.75, 0.25, 0.5], ["Ge", "2c", 0.25, 0.25, 0.8445]], "relaxed_in": "r²SCAN", "starting_structure": "a calculated one from the Alexandria database"}, "values": {"mean_charges_e": {"Zr": 1.58, "Co": -0.29, "Ge": -0.65}, "charges_of_unlike_sites_e": {"Ge1": -0.6, "Ge2": -0.7}, "mean_basin_volumes_Å3": {"Zr": 14.0, "Co": 12.4, "Ge": 19.1}}, "ground_state": {"method": "r²SCAN", "program": "our DFT code", "energy_above_hull_meV_per_atom": 23, "magnetic_order": "antiferromagnetic"}, "run_times": {"this_property": ["Our DFT code, r²SCAN single point with Bader charges (16 atoms, 324 k-points, spin-polarised): 55 s on 16 vCPUs (AMD EPYC)."]}}